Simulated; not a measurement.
{"formula": "SrAg2Br4", "space_group": "C2/m", "property": "band gap", "method": {"name": "HSE06, without phonons or spin–orbit coupling, but for the values that name the coupling", "program": "dft", "known_error": "In our tests on 80 compounds of Cu or Ag, HSE06 missed the measured gap by 0.35 eV on average, and was usually too narrow."}, "notes": ["Coordinates of k are in the reciprocal axes of the conventional cell."], "caution": "The crystal's structure or ground state is in some doubt; see the notes after the results.", "values": {"band_gap_eV": 3.47, "gap_type": "direct", "valence_top_at": "Γ", "conduction_bottom_at": "Γ", "least_direct_gap_eV": 3.47, "band_gap_with_spin_orbit_eV": 3.43}, "structure": {"cell": {"a": 12.28, "b": 4.588, "c": 7.849, "beta": 102.06}, "sites": [["Ag", "4i", 0.3781, 0, 0.4485], ["Sr", "2a", 0, 0, 0], ["Br", "4i", 0.1268, 0, 0.3795], ["Br", "4i", 0.3685, 0, 0.1096]], "relaxed_in": "r²SCAN+rVV10", "starting_structure": "a calculated one from the Alexandria database"}, "ground_state": {"method": "r²SCAN+rVV10", "program": "dft", "energy_above_hull_meV_per_atom": 64, "band_gap_eV": 2.59, "magnetic_order": "none"}, "notes_on_the_results": {"notes": ["The valence bands are as high at a point near k = (1, 0.39, 0), to within 0.01 eV.", "The gap with spin–orbit coupling is HSE06's, less the 0.04 eV that the coupling takes from the gap in r²SCAN on this structure.", "The remaining notes are on the crystal's structure and ground state.", "The crystal's relaxation moved far from the starting structure.", "Another structure of this formula, one from Alexandria in space group C2/m too but with its atoms arranged differently, lies 5 meV per atom below the crystal."]}, "run_times": {"this_property": ["HSE06 single point with band energies (7 atoms, 50 k-points, bands at 6 k-points): 10 s on 16 vCPUs (Intel Xeon).", "r²SCAN single point, 2 runs (7 atoms): 8 s (50 k-points) and 16 s (192 k-points) on 4 vCPUs (Intel Xeon).", "r²SCAN single point with band energies, 2 runs (7 atoms, 50 k-points): 5 s (bands at 24 k-points) and 9 s (bands at 106 k-points) on 4 vCPUs (AMD EPYC).", "r²SCAN+SOC single point with band energies (7 atoms, 50 k-points, with a search for the band edges over many further k-points): 15 s on 16 vCPUs (Intel Xeon).", "Together these used 9.2 vCPU-minutes.", "Of these, the runs added for a study of the band edges with spin–orbit coupling (methods run: r²SCAN, r²SCAN+SOC) used 6.5 vCPU-minutes.", "A calculation may also rest on runs that weren't added for it."]}}